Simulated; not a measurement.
{"formula": "ErCuW2O8", "space_group": "P-1", "property": "band gap", "method": {"name": "HSE06, without phonons or spin–orbit coupling, but for the values that name the coupling", "program": "our DFT code", "known_error": "In our tests on 25 oxides of early transition metals to which it gave 2 to 4 eV, HSE06 missed the measured gap, mostly an edge of absorption, by 0.4 eV on average, and was usually too wide."}, "notes": ["HSE06's band edges were sought on its k-mesh, at points where the ground state's bands lie at or near their edges, and where its own levels pointed to a narrower gap. So a place that symmetry doesn't fix is usually taken from those bands, and is only rough.", "Real 4f levels can lie within the gap, and absorb light below it.", "Coordinates of k are in the reciprocal axes of the conventional cell.", "The remaining notes are on the crystal's structure and ground state.", "Er is calculated as trivalent, with its 4f electrons held in the core, so their moment and levels are left out. Its PAW file is pslibrary's, regenerated with an added f projector that was set by agreement with VASP.", "r²SCAN binds monovalent Cu in oxides too weakly against divalent Cu and the metal, by about 0.1 eV for each Cu atom in our test against measurement. So it makes Cu₂O unstable against CuO and Cu, though the real one is stable.", "The ground state's values with spin–orbit coupling are our DFT code's without it, plus the changes that VASP finds in r²SCAN, since our DFT code can't add it with our PAW files that hold 4f electrons in the core."], "caution": "The crystal's structure or ground state is in some doubt; see the notes after the results.", "values": {"band_gap_eV": 2.34, "gap_type": "indirect", "valence_top_at": "zone-boundary point k = (0.5, −0.5, 0)", "conduction_bottom_at": "near k = (0.17, −0.5, 0.52)", "least_direct_gap_eV": 2.54, "least_direct_gap_at": "zone-boundary point k = (0, 0.5, −0.5)", "band_gap_with_spin_orbit_eV": 2.3, "least_direct_gap_with_spin_orbit_eV": 2.49}, "structure": {"cell": {"a": 5, "b": 5.997, "c": 5.982, "alpha": 109.71, "beta": 91.67, "gamma": 113.66}, "sites": [["Er", "1a", 0, 0, 0], ["Cu", "1f", 0.5, 0, 0.5], ["W", "2i", 0.2437, 0.4808, 0.6731], ["O", "2i", 0.0054, 0.2538, 0.7901], ["O", "2i", 0.0334, 0.6953, 0.6705], ["O", "2i", 0.4554, 0.2955, 0.525], ["O", "2i", 0.4869, 0.2628, 0.0689]], "relaxed_in": "r²SCAN", "starting_structure": "a calculated one from the Materials Project"}, "ground_state": {"method": "r²SCAN", "program": "our DFT code", "energy_above_hull_meV_per_atom": 23, "band_gap_eV": 1.3, "band_gap_with_spin_orbit_eV": 1.25, "magnetic_order_without_4f_moments": "none"}, "notes_on_the_results": {"notes": ["The gap with spin–orbit coupling is HSE06's, less the 0.04 eV that the coupling takes from the gap in VASP's r²SCAN on this structure. That is only an estimate. The least direct gap with it is estimated in the same way. The coupling can't be added in our DFT code, since our PAW files with 4f electrons in the core are only scalar-relativistic.", "The remaining notes are on the crystal's structure and ground state.", "Another structure of this formula, one from the Materials Project in space group P2/c, lies 9 meV per atom below the crystal."]}, "run_times": {"this_property": ["Our DFT code, HSE06 single point with band energies (12 atoms, 120 k-points, bands at 6 k-points): 5.6 min on 16 vCPUs (AMD EPYC)."]}}